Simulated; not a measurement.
{"formula": "ScVO4", "space_group": "I4_1/a", "property": "relaxed structure and formation energy", "method": {"name": "r²SCAN", "program": "dft", "known_error": "On oxides and halides in our tests, it missed measured formation enthalpies by 0.07 eV per atom and volumes by 1% on average. Its competing phases and elements may have used any of our builds. Put on one zero, their energies agreed within 0.13 meV per atom in nine of ten, but about one magnetic run in fifty ended in another state."}, "notes": ["The hull is built from a list of measured and predicted phases of these elements, in the same method. Most of those were relaxed by a learned potential and then loosely by DFT, which in a few left the potential's cell as it was.", "In our tests the cohesive energies of 22 transition metals missed by 0.4 eV per atom on average, and a compound carries its elements' errors in proportion.", "The formation energy is relative to hcp Sc (ferromagnetic in r²SCAN, unlike the real metal; the moments lower that metal by about 40 meV per Sc atom), bcc V and O₂ molecules.", "The relaxed crystal is itself among the listed phases, one from the Materials Project.", "In our tests on thirteen oxides of pentavalent V, the gap in r²SCAN was from 13% narrower than the measured one to 30% wider, and more often wider."], "structure": {"origin_choice": 2, "cell": {"a": 4.851, "c": 10.619}, "sites": [["Sc", "4a", 0, 0.25, 0.125], ["V", "4b", 0, 0.25, 0.625], ["O", "16f", 0.1618, 0.0111, 0.2928]], "relaxed_in": "r²SCAN", "before_relaxation": {"source": "a guess, made by putting other elements into a known structure and scaling its cell", "space_group": "C2/c", "cell": {"a": 6.749, "b": 10.545, "c": 4.909, "beta": 131.17}, "sites": [["Sc", "4e", 0, 0.1316, 0.25], ["V", "4e", 0, 0.6036, 0.25], ["O", "8f", 0.1635, 0.2878, 0.6613], ["O", "8f", 0.2475, 0.4685, 0.2215]]}}, "values": {"formation_energy_eV_per_atom": -3.114, "energy_above_hull_meV_per_atom": 24, "cohesive_energy_eV_per_atom": 6.46, "band_gap_eV": 2.77, "gap_is_direct": true, "least_direct_gap_eV": 2.77, "density_g_per_cm3": 4.25, "volume_Å3_per_atom": 10.41, "magnetic_order": "none", "dimensions_of_bonding": 3, "is_polar": false, "nearest_neighbours_Å": {"V–O": 1.73, "Sc–O": 2.19}, "neighbours": {"Sc": "8 O (4 at 2.19 and 4 at 2.27 Å) [ScO₈ triangular dodecahedron]", "V": "4 O at 1.73 Å [VO₄ tetrahedron, angles 105 to 119°]", "O": "1 V at 1.73 Å and 2 Sc at 2.19 and 2.27 Å"}, "shortest_distances_of_other_pairs_Å": {"Sc–V": 3.43, "Sc–Sc": 3.6, "V–V": 3.6}, "lowest_mixture_of_other_formulas": [{"formula": "ScV3O9", "space_group": "C2/c", "share_of_atoms": 0.722, "formation_energy_eV_per_atom": -2.786, "structure_is_from": "Alexandria"}, {"formula": "Sc2O3", "space_group": "Ia-3", "share_of_atoms": 0.278, "formation_energy_eV_per_atom": -3.857, "structure_is_from": "the Materials Project"}], "energy_above_that_mixture_meV_per_atom": -31}, "measured": ["Measured on ScVO4 (I41/amd): density 3600 kg/m³.", "Measured on ScVO4 (I41/amd): density 3600 kg/m³, or 3.6 g/cm³.", "Measured on ScVO4 (I41/amd): optical gap 3.49 eV (77 K, lowest band of the luminescence excitation spectrum).", "Measured on ScVO4 (I41/amd): volume 11.72 Å³/atom (diffraction).", "Measured on ScVO4 (I41/amd): volume 11.79 Å³/atom (296 K, diffraction)."], "notes_on_the_results": {"notes": ["DFT reaches this structure both by itself and after a learned potential has taken the relaxation's first steps. No distortion of lower symmetry was looked for, except any that an order of spins or orbitals brings, so the crystal may be unstable against one.", "The crystal's relaxation began in space group C2/c with 12 atoms in the primitive cell, and ended within 0.03 Å of the higher symmetry of space group I4_1/a.", "Through its 8 O, Sc shares edges with 4 Sc, and corners with 8 V. Through its 4 O, V shares corners with 8 Sc.", "The crystal lies 24 meV per atom above another structure of this formula, a measured one (COD 4501809) in space group I4_1/amd. That structure has a formation energy of −3.138 eV per atom and 11.7 Å³ per atom, and is listed with 12 atoms in its primitive cell. On its own mesh of k-points, that structure's gap is 3.0 eV in r²SCAN.", "No moments survive from a start with parallel spins.", "The band gap is direct, at Γ."]}, "run_times": {"relaxation_and_ground_state": ["The learned potential PET-OMat, first guess at the structure, which DFT may not use (12 atoms): 8 s on 4 vCPUs (Intel Xeon).", "r²SCAN single point, 3 runs (12 atoms): from 10 s (288 k-points) to 14 s (75 k-points, spin-polarised) on 4 vCPUs (AMD EPYC), summing to 37 s.", "r²SCAN relaxation, 4 runs (12 atoms): from 9 s (48 k-points, 2 steps) to 18 s (75 k-points, 7 steps) on 4 vCPUs (AMD EPYC), summing to 54 s.", "r²SCAN single point with band energies, 2 runs (12 atoms, 75 k-points): 6 s (bands at 3 k-points) and 10 s (bands at 80 k-points) on 4 vCPUs (AMD EPYC).", "Together these used 7.7 vCPU-minutes."]}}